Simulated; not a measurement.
{"formula": "CaSnO3", "space_group": "P2_1/c", "property": "electric field gradients and quadrupole couplings", "method": {"name": "r²SCAN", "program": "dft", "known_error": "In our tests on 74 crystals, 83 quadrupole couplings of various elements lay typically 10% from the measured ones, and within 25% four times in five, though small ones can be far off."}, "notes": ["The gradients are for atoms at rest. Vzz is the tensor's principal value of largest size. A coupling is the size of eQVzz/h, for the isotope's tabulated quadrupole moment Q (Stone, IAEA, INDC(NDS)-0833, 2021). A site's number counts its element's sites in the structure's order.", "Spin–orbit coupling is left out, which can move the gradients at and beside Sn. In our tests it moved some heavy elements' by next to nothing, and Bi's in Bi₂Se₃ by over half.", "The remaining notes are on the crystal's structure and ground state.", "The gap in r²SCAN is typically 20 to 30% too narrow, by our tests."], "values": {"sites": {"Ca": {"Vzz_1e21_V_per_m2": -3.74, "asymmetry": 0.26, "isotope": "43Ca", "quadrupole_coupling_size_MHz": 3.69, "highest_NQR_line_MHz": 0.785}, "Sn": {"Vzz_1e21_V_per_m2": -12.7, "asymmetry": 0.49}, "O1": {"Vzz_1e21_V_per_m2": 7.87, "asymmetry": 0.12, "Vzz_axis": "towards a neighbouring Sn", "isotope": "17O", "quadrupole_coupling_size_MHz": 4.87, "highest_NQR_line_MHz": 1.46}, "O2": {"Vzz_1e21_V_per_m2": -6.0, "asymmetry": 0.72, "Vzz_axis": "at 88° to its shortest bond (to Sn)", "isotope": "17O", "quadrupole_coupling_size_MHz": 3.71, "highest_NQR_line_MHz": 1.03}, "O3": {"Vzz_1e21_V_per_m2": -6.71, "asymmetry": 0.29, "Vzz_axis": "at 84° to its shortest bond (to Sn)", "isotope": "17O", "quadrupole_coupling_size_MHz": 4.15, "highest_NQR_line_MHz": 1.22}}}, "structure": {"cell": {"a": 6.433, "b": 5.499, "c": 7.324, "beta": 95.78}, "sites": [["Ca", "4e", 0.1122, 0.2317, 0.1638], ["Sn", "4e", 0.406, 0.7376, 0.0757], ["O", "4e", 0.1118, 0.68, 0.6114], ["O", "4e", 0.3054, 0.0868, 0.4498], ["O", "4e", 0.4322, 0.5606, 0.3319]], "relaxed_in": "r²SCAN", "starting_structure": "a calculated one from the Alexandria database"}, "ground_state": {"method": "r²SCAN", "program": "dft", "energy_above_hull_meV_per_atom": 52, "magnetic_order": "none"}, "notes_on_the_results": {"notes": ["By Löwdin's projections, O1's p orbital along the axis of Vzz holds 1.56 electrons, and the two across it 1.76 each on average; O2's p orbital along the axis of Vzz holds 1.80 electrons, and the two across it 1.64 each on average; O3's p orbital along the axis of Vzz holds 1.82 electrons, and the two across it 1.63 each on average. These counts move charge from anions to cations, so they compare only between sites with like neighbours, and to about 0.03 electron. In our tests an imbalance of under 0.2 electron followed the gradient poorly.", "The remaining notes are on the crystal's structure and ground state.", "The crystal lies 52 meV per atom above another structure of this formula, a measured one (COD 9015404) in space group Pnma."]}, "run_times": {"this_property": ["r²SCAN single point with electric field gradients (20 atoms, 150 k-points): 8 s on 16 vCPUs (AMD EPYC).", "r²SCAN single point (20 atoms, 150 k-points): 12 s on 16 vCPUs (AMD EPYC).", "Together these used 5.3 vCPU-minutes."]}}